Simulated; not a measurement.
{"formula": "FeNiRhZn", "space_group": "F-43m", "property": "relaxed structure and formation energy", "method": {"name": "r²SCAN", "program": "dft", "known_error": "On magnetic metals in our tests, it missed measured formation enthalpies by 0.08 eV per atom and volumes by 2% on average. Its competing phases and elements may have used any of our builds. Put on one zero, their energies agreed within 0.13 meV per atom in nine of ten, but about one magnetic run in fifty ended in another state."}, "notes": ["A learned potential took the relaxation's first steps, and DFT finished it. No distortion of lower symmetry was looked for, except any that an order of spins or orbitals brings, so the crystal may be unstable against one.", "The hull is built from a list of measured and predicted phases of these elements, in the same method. Most of those were relaxed by a learned potential and then loosely by DFT, which in a few left the potential's cell as it was.", "In our tests the cohesive energies of 22 transition metals missed by 0.4 eV per atom on average, and a compound carries its elements' errors in proportion.", "The states at the Fermi level are averaged over about 0.1 eV.", "Our list of phases has no other structure of this formula, so none was compared.", "r²SCAN puts the magnetic metals Cr, Fe and Co too low in energy beside many of their compounds, so one that has been made can seem unstable, most of all where that element is among its competing phases. In our tests, the formation energies of CoSb, Co₂P, Zr₂Co, HfCo₂, FeGe, FeSi and Cr₃Si lay about 0.1 to 0.2 eV per atom above measured ones, but those of Pt's alloys with Cr or Fe (CrPt₃, FePt, FePt₃ and Fe₃Pt) lay about as far below.", "r²SCAN can give a metal moments that are too large, or that the real one lacks, and can choose the wrong order."], "caution": "Some of these results are doubtful; see the notes after them.", "values": {"formation_energy_eV_per_atom": -0.265, "energy_above_hull_meV_per_atom": 26, "cohesive_energy_eV_per_atom": 4.32, "band_gap_eV": 0.0, "states_at_fermi_level_per_eV_per_atom": 0.75, "unenhanced_sommerfeld_coefficient_mJ_per_K2_per_mol_of_atoms": 1.78, "density_g_per_cm3": 9.38, "volume_Å3_per_atom": 12.52, "magnetic_order": "ferromagnetic", "kind_of_order_is_decided_in_this_method": true, "net_moment_μB_per_formula_unit": 4.6, "dimensions_of_bonding": 3, "is_polar": false, "nearest_neighbours_Å": {"Fe–Ni": 2.53, "Fe–Rh": 2.53, "Ni–Zn": 2.53}, "neighbours": {"Fe": "4 Rh at 2.53 Å, 4 Ni at 2.53 Å and 6 Zn at 2.93 Å", "Ni": "4 Fe at 2.53 Å, 4 Zn at 2.53 Å and 6 Rh at 2.93 Å", "Rh": "4 Fe at 2.53 Å, 4 Zn at 2.53 Å and 6 Ni at 2.93 Å", "Zn": "4 Ni at 2.53 Å, 4 Rh at 2.53 Å and 6 Fe at 2.93 Å"}, "lowest_mixture_of_other_formulas": [{"formula": "FeNi", "space_group": "P4/mmm", "share_of_atoms": 0.333, "formation_energy_eV_per_atom": -0.105, "structure_is_from": "the Materials Project"}, {"formula": "FeRh2Zn", "space_group": "Fm-3m", "share_of_atoms": 0.333, "formation_energy_eV_per_atom": -0.398, "structure_is_from": "the Materials Project"}, {"formula": "NiRhZn2", "space_group": "Fm-3m", "share_of_atoms": 0.333, "formation_energy_eV_per_atom": -0.37, "structure_is_from": "the Materials Project"}], "energy_above_that_mixture_meV_per_atom": 26}, "structure": {"cell": {"a": 5.851}, "sites": [["Fe", "4a", 0, 0, 0], ["Ni", "4c", 0.25, 0.25, 0.25], ["Rh", "4d", 0.75, 0.75, 0.75], ["Zn", "4b", 0.5, 0.5, 0.5]], "relaxed_in": "r²SCAN", "before_relaxation": {"source": "a calculated one from the Alexandria database", "space_group": "F-43m", "cell": {"a": 5.906}, "sites": [["Fe", "4a", 0, 0, 0], ["Ni", "4c", 0.25, 0.25, 0.25], ["Rh", "4d", 0.75, 0.75, 0.75], ["Zn", "4b", 0.5, 0.5, 0.5]]}}, "notes_on_the_results": {"notes": ["In a separate calculation of its elastic constants at 0 K, a strain lowered the structure's energy, so it came out mechanically unstable. These values are for it undistorted.", "The formation energy is relative to ferromagnetic bcc Fe, ferromagnetic fcc Ni, fcc Rh and hcp Zn."]}, "run_times": {"relaxation_and_ground_state": ["The learned potential PET-OMat, first guess at the structure, which DFT may not use (4 atoms): 9 s on 4 vCPUs (AMD EPYC).", "r²SCAN single point, 10 runs: from 5 s (4 atoms, 6×6×6 k-mesh, spin-polarised) to 37 s (16 atoms, 216 k-points, spin-polarised, light settings) on 4 vCPUs (AMD EPYC), summing to 2.4 min.", "r²SCAN single point, 2 runs (16 atoms, spin-polarised): 12 s (256 k-points, light settings) and 20 s (432 k-points) on 16 vCPUs (AMD EPYC).", "r²SCAN relaxation (4 atoms, 9×9×9 k-mesh, spin-polarised, 4 steps): 10 s on 4 vCPUs (AMD EPYC).", "r²SCAN relaxation, 3 runs (spin-polarised): from 16 s (4 atoms, 16×16×16 k-mesh, 4 steps) to 22 s (8 atoms, 392 k-points, 8 steps) on 16 vCPUs (AMD EPYC), summing to 56 s.", "r²SCAN single point with band energies, 3 runs (4 atoms, 16×16×16 k-mesh, spin-polarised): from 21 s (bands at 2 k-points) to 29 s (bands at 145 k-points) on 4 vCPUs (AMD EPYC), summing to 72 s.", "Together these used 39 vCPU-minutes."]}}